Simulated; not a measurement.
{"formula": "Ba2PtO4", "space_group": "I4/mmm", "property": "optical response and colour of a metal", "method": {"name": "r²SCAN", "program": "dft", "known_error": "In our tests on 21 metals, its reflectance near 633 nm missed the measured one by 4 percentage points in the median, but by 19 to 28 in copper, TiN and AuAl₂, and in an earlier test by 38 in VN."}, "notes": ["The spectrum is that of independent particles, without local fields or spin–orbit coupling. The free electrons' damping isn't calculated, but taken as 0.1 eV. The transitions between bands are smeared by 0.1 eV, and their lifetimes, which would smooth peaks and dips, are left out.", "A reflectance is a flat surface's at normal incidence, and the colour is that of its mirror reflection in daylight. They and ε are means over polarisations. The film is free-standing and has that mean ε, and the sunlight is AM1.5G. The sphere is far smaller than the wavelength, and a value for a range is a mean over photon energy. The dip is the lowest clear local minimum from 390 to 750 nm, and its place is only rough.", "These are the figures of the magnetic order that is given, and can change much with that order. The plasma energy and colour can be far off if the moments are false.", "The lowest plasmon is taken as the first energy at which ε₁ rises through zero with an ε₂ under 2, or under 5 if that zero is sharp. The strongest peak of energy loss can lie far higher.", "The remaining notes are on the crystal's structure and ground state.", "Without a U, r²SCAN can turn an insulating oxide or halide with moments into a metal.", "r²SCAN can give a metal moments that are too large, or that the real one lacks, and can choose the wrong order."], "caution": "The crystal's structure or ground state is in some doubt; see the notes after the results.", "values": {"unscreened_plasma_energy_of_free_electrons_eV": 2.86, "least_unscreened_plasma_energy_over_polarisations_eV": 0.33, "polarisation_of_plasmon_and_onset": "across c", "lowest_plasmon_eV": 2.45, "interband_onset_eV": 1.09, "width_of_clear_window_above_plasmon_eV": 0.0, "reflectance_percent": {"450 nm": 10, "550 nm": 32, "633 nm": 24, "650 nm": 23}, "permittivity_at_633_nm": {"ε1": 4.7, "ε2": 4.8}, "dip_in_reflectance": {"wavelength_nm": 460, "reflectance_percent": 9}, "interband_ε2": {"0.5 eV": 0.08, "0.75 eV": 0.57, "1 eV": 0.69, "1.25 eV": 1.0, "1.5 eV": 1.9, "2 eV": 5.1, "3 eV": 0.92, "5 eV": 3.6}, "colour_CIELAB": {"L*": 59, "a*": -11, "b*": 35, "C*": 37}, "sunlight_absorbed_by_an_opaque_piece_percent": 71, "daylight_through_a_10_nm_film_percent": 71, "width_of_hyperbolic_range_eV": 0.87, "absorption_of_a_small_sphere_in_water_um2_per_um3": {"400 to 700 nm": 14, "700 to 1350 nm": 15}, "mean_interband_ε2_from_800_to_2500_nm": 0.87}, "structure": {"cell": {"a": 4.081, "c": 13.208}, "sites": [["Ba", "4e", 0, 0, 0.356], ["Pt", "2a", 0, 0, 0], ["O", "4c", 0, 0.5, 0], ["O", "4e", 0, 0, 0.155]], "relaxed_in": "r²SCAN", "starting_structure": "a calculated one from the Alexandria database"}, "ground_state": {"method": "r²SCAN", "program": "dft", "energy_above_hull_meV_per_atom": 62, "magnetic_order": "ferromagnetic", "kind_of_order_is_decided_in_this_method": false}, "notes_on_the_results": {"notes": ["The free electrons' plasma energy is 2.86 eV (3.5 across c and 0.3 along c). The plasmon is given for light polarised across c, where the crystal conducts best. That polarisation's ε₁ first rises through zero at 1.31 eV, but with an ε₂ of 2.0 that is too damped to count as a plasmon. With such a loss a zero counts only if its width is under a fifth of its energy, and this one's width is 0.38 eV. The lowest zero that is sharp, or has little loss, is the plasmon at 2.45 eV. By axis, the lowest plasmons are: 2.45 eV (a zero at 1.31 eV is too damped) across c and 6.13 eV along c.", "Up to 8 eV, the mean ε₂ of the transitions between bands has local peaks of 5.3 at 2.0 eV, 5.5 at 4.4 eV and 5.7 at 5.8 eV. For light polarised across c, the ε₂ of the transitions between bands first reaches 1 at 1.09 eV. It is over 1 at the plasmon, so no clear window, in which it would stay under 1, opens there.", "At 633 nm, by axis, ε is 4.4 + 6.5i across c and 5.4 + 1.2i along c. Depending on the polarisation, it reflects 28% across c and 16% along c, a contrast of 12 points.", "Between 0.5 and 5 eV, a small sphere of it in water absorbs with its most prominent peak at 1.09 eV, where its cross-section for each volume is 40 μm² per μm³ and ε is −3.3 + 1.9i for the polarisation that absorbs most. The sphere's plasmon needs ε₁ near −3.5 and a small ε₂.", "From 0.3 eV, the lowest energy that is looked at, to 1.17 eV the crystal is hyperbolic: ε₁ is negative for one polarisation and positive for another, and in both larger in size than ε₂. The loss matters least at 0.60 eV, where ε is −26 + 5.8i across c and 6.4 + 0.26i along c. Its upper end is set by the negative ε₁, and just beyond it ε is −1.7 + 1.9i across c.", "The remaining notes are on the crystal's structure and ground state.", "The magnetic order is undecided, since the lowest states are too close to rank with confidence.", "The moments vanish in a run with spin–orbit coupling, so the magnetic order that is given may exist only without it."]}, "run_times": {"this_property": ["r²SCAN single point with independent-particle optics (7 atoms, 784 k-points, 392-point k-mesh for the optics, 81 bands, k·p interpolation between the k-points, spin-polarised): 71 s on 4 vCPUs (AMD EPYC)."]}}